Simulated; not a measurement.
{"film": "amorphous In–Zn oxide (In:Zn = 5:1)", "defect": "one H in an oxygen vacancy", "method": "Plane-wave PAW DFT in VASP 6.6.1, with the potentials In_d, Ga_d_GW, Zn, O and H, at 450 eV, in a periodic amorphous cell of about 72 metal atoms, made self-consistent at the one k-point (¼, ¼, ¼). Each run begins with a rough one in PBEsol, which in a charged cell gives a BRMIX warning, as it starts from neutral atoms. Every run is a single point at a structure that r²SCAN relaxed in our DFT code, in a cell that a learned potential had quenched. A defect's structure is a minimum from a search about one site. It needn't be the lowest there, nor its charge the stable one. The cell has one defect for about 100 O, and a uniform background cancels any charge. Its O are matched to the perfect film's by the least movement, which also names any vacant site, and a distance from the defect is from the nearest of that site and its H. r²SCAN and LAK are meta-GGAs, and HSE06 is a screened hybrid. A hyperfine coupling, as ESR or ENDOR sees it, is between the cell's one unpaired electron and a nucleus, with the atoms at rest, scalar relativity and no spin–orbit coupling. It has an isotropic (Fermi contact) part and a dipolar one, and its principal values include both. The core's polarisation is included for O, and left out for the metals. The nuclear g-factors are 5.586 for ¹H, −0.758 for ¹⁷O, 1.231 for ¹¹⁵In, 1.344 for ⁶⁹Ga and 0.350 for ⁶⁷Zn, from PySCF's table. An atom's spin is that within its own sphere, so the atoms' spins add up to less than one, and H's small sphere holds only about 37% of a neutral H atom's. The spread is the share of the atoms over which the spin lies, by the participation ratio of their spins' sizes. The pattern's standard deviation is that in field of all the ESR lines together, resolved splittings included, from the couplings of all the cell's In, Ga and H, taken as those isotopes, over all directions, at a g of 2 and in a much greater field. It isn't one line's width, and where one nucleus gives most of it, ESR may see separate lines. In, Ga and Zn count as bonded to O within 2.65, 2.35 and 2.5 Å, and to H within 2.45, 2.2 and 2.25, and H to O within 1.3.", "film's_making": "The film is modelled by 7 cubic, periodic and stoichiometric cells of 174 atoms, with no surface and no hydrogen of their own. A learned potential cooled each from a melt, at 30 K/ps from 1,900 to 700 K, at no pressure. Most compositions were cooled more slowly, but those like this one then tend to crystallise. 1 more of this film's cells was dropped for beginning to crystallise. r²SCAN relaxed the cells to zero pressure, though a cube keeps a shear stress of about 1 GPa, and aged them: it put a vacancy (neutral, and +2) or a proton at each O, or a hydride beside each metal atom, relaxed, undid that and relaxed again, and kept any form that was over 0.04 eV lower with no O–O or metal–metal bond. A wider search can still find lower ones. A sputtered or ALD film isn't made so, and its structure may differ.", "known_errors": "Such a form is almost never the stable one, and many sites have none. Of about 2,100, 99% lay over the mean of the two neighbouring charges in HSE06, and a neutral H atom by 1.7 to 3.2 eV. In eight small radicals in r²SCAN, each element's largest principal values were on average within 3% of those of PySCF with all electrons. In another, whose spin lies in a p orbital of O, r²SCAN's isotropic part there was 50% too large, and HSE06's 4%. At a Zn with spin in its d shell, the core's term that is left out can exceed the isotropic coupling. In six defects' cells in r²SCAN, four k-points moved the largest isotropic coupling by at most 3%, though in three the gap closed, so a larger cell, which wasn't tried, might not hold the electron so. LAK's and HSE06's values are at r²SCAN's structure, and would differ at their own. No second code has repeated a film.", "lab_check": "Against the largest principal values at ten nuclei, of interstitial Zn in ZnSe, H in CaF₂, muonium in MgO and the radicals ZnH, GaO and InO, HSE06's median miss was 5%, with eight within 30%, which passes our bars of 15% and three quarters. r²SCAN's was 5%, and LAK's 6%. But the only Ga and In among them, in GaO and InO, were 46 and 68% too small in HSE06, 30 and 44% in r²SCAN, and 10 and 12% in LAK. We found no measured coupling of a vacancy, or in a film.", "series": "Hyperfine couplings: single H atoms in oxygen vacancies in amorphous In–Zn oxide (In:Zn = 5:1)", "cell": {"name": "cell 2, site 81", "atoms_with_no_defect": "In60 Zn12 O102", "side_Å": 13.31, "film's_density_g/cm³": 6.63}, "charge": "0", "hydrogen_is": "H on metal", "metals_about_the_vacant_site_in_the_perfect_film": "In3", "about_this_form": ["In r²SCAN this form's highest filled level lies over the conduction edge or within 0.3 eV of it, so in a larger cell the band may take its electrons."], "electrons": "one more than O²⁻, OH⁻, H⁻ and H₂ need", "spin's_spread": {"r²SCAN": 0.075, "LAK": 0.07, "HSE06": 0.067}, "atom_with_the_most_spin_in_its_sphere": {"r²SCAN": "O 152", "LAK": "O 152", "HSE06": "In 30"}, "nuclei,_which_are_any_H_and_the_atoms_with_the_most_spin_or_contact_density": [{"nucleus": "¹H of atom 173", "neighbours_(and_how_many_O_each_metal_has)": "In at 1.82 Å (6 O), In at 2.24 Å (4 O), In at 2.26 Å (5 O); nearest O at 2.27 and 2.41 Å", "spin_in_s,_p_and_d": {"r²SCAN": "0.024 0.001 0.000", "LAK": "0.021 0.000 0.000", "HSE06": "0.019 0.001 0.000"}, "isotropic_coupling_MHz": {"r²SCAN": 94.2, "LAK": 80.5, "HSE06": 74.4}, "principal_values_MHz": {"r²SCAN": [91.7, 92.6, 98.3], "LAK": [77.8, 78.9, 84.6], "HSE06": [71.6, 72.6, 79.1]}}, {"nucleus": "¹⁷O of atom 152", "neighbours_(and_how_many_O_each_metal_has)": "In at 2.06 Å (4 O), In at 2.12 Å (5 O), In at 2.15 Å (6 O)", "from_the_defect_Å": 2.56, "in_the_perfect_film": "In at 2.11 Å (5 O), Zn at 2.12 Å (5 O), In at 2.16 Å (6 O), In at 2.26 Å (6 O)", "moved_from_there_Å": 0.35, "spin_in_s,_p_and_d": {"r²SCAN": "0.007 0.079 0.000", "LAK": "0.008 0.083 0.000", "HSE06": "0.008 0.078 0.000"}, "isotropic_coupling_MHz": {"r²SCAN": -66, "LAK": -69, "HSE06": -70}, "principal_values_MHz": {"r²SCAN": [-51, -51, -98], "LAK": [-53, -54, -99], "HSE06": [-54, -54, -103]}}, {"nucleus": "¹¹⁵In of atom 30", "neighbours": "O at 2.04, 2.06, 2.09 and 2.28 Å; nearest metal Zn at 3.19 Å", "from_the_defect_Å": 1.94, "in_the_perfect_film": "O at 2.07, 2.09, 2.11, 2.11 and 2.23 Å; nearest metal Zn at 3.10 Å", "moved_from_there_Å": 0.28, "spin_in_s,_p_and_d": {"r²SCAN": "0.040 0.034 0.010", "LAK": "0.040 0.037 0.009", "HSE06": "0.046 0.034 0.011"}, "isotropic_coupling_MHz": {"r²SCAN": 1218, "LAK": 1184, "HSE06": 1282}, "principal_values_MHz": {"r²SCAN": [1170, 1174, 1310], "LAK": [1129, 1134, 1290], "HSE06": [1230, 1234, 1383]}}, {"nucleus": "¹¹⁵In of atom 57", "neighbours": "O at 2.08, 2.09, 2.13 and 2.17 Å; H at 2.24 Å; nearest metal Zn at 3.12 Å", "from_the_defect_Å": 2.11, "in_the_perfect_film": "O at 2.06, 2.09, 2.10, 2.14 and 2.16 Å; nearest metal Zn at 3.06 Å", "moved_from_there_Å": 0.09, "spin_in_s,_p_and_d": {"r²SCAN": "0.036 0.035 0.010", "LAK": "0.038 0.040 0.009", "HSE06": "0.041 0.036 0.010"}, "isotropic_coupling_MHz": {"r²SCAN": 1094, "LAK": 1068, "HSE06": 1143}, "principal_values_MHz": {"r²SCAN": [1050, 1054, 1178], "LAK": [1019, 1021, 1163], "HSE06": [1097, 1099, 1234]}}, {"nucleus": "¹⁷O of atom 134", "neighbours_(and_how_many_O_each_metal_has)": "In at 2.13 Å (5 O), In at 2.13 Å (6 O), In at 2.17 Å (4 O), Zn at 2.21 Å (5 O)", "from_the_defect_Å": 2.9, "in_the_perfect_film": "In at 2.13 Å (6 O), In at 2.14 Å (6 O), Zn at 2.16 Å (5 O), In at 2.16 Å (5 O)", "moved_from_there_Å": 0.07, "spin_in_s,_p_and_d": {"r²SCAN": "0.005 0.043 0.000", "LAK": "0.005 0.046 0.000", "HSE06": "0.005 0.043 0.000"}, "isotropic_coupling_MHz": {"r²SCAN": -41.6, "LAK": -43.0, "HSE06": -44.4}, "principal_values_MHz": {"r²SCAN": [-32.8, -33.3, -58.8], "LAK": [-34.3, -34.6, -60.0], "HSE06": [-35.2, -35.8, -62.2]}}, {"nucleus": "¹¹⁵In of atom 40", "neighbours": "O at 2.18, 2.24, 2.28, 2.34, 2.39 and 2.54 Å; H at 1.82 Å; nearest metal In at 3.26 Å", "from_the_defect_Å": 1.82, "in_the_perfect_film": "O at 2.17, 2.21, 2.26, 2.27, 2.27 and 2.29 Å; nearest metal Zn at 3.25 Å", "moved_from_there_Å": 0.19, "spin_in_s,_p_and_d": {"r²SCAN": "0.006 0.007 0.003", "LAK": "0.007 0.007 0.003", "HSE06": "0.007 0.007 0.003"}, "isotropic_coupling_MHz": {"r²SCAN": 186, "LAK": 172, "HSE06": 198}, "principal_values_MHz": {"r²SCAN": [177, 178, 204], "LAK": [163, 164, 189], "HSE06": [189, 190, 216]}}, {"nucleus": "¹¹⁵In of atom 54", "neighbours": "O at 2.13, 2.16, 2.21, 2.22, 2.25 and 2.29 Å; nearest metal Zn at 3.09 Å", "from_the_defect_Å": 4.9, "in_the_perfect_film": "O at 2.14, 2.16, 2.18, 2.21, 2.23 and 2.39 Å; nearest metal Zn at 3.16 Å", "moved_from_there_Å": 0.1, "spin_in_s,_p_and_d": {"r²SCAN": "0.003 0.002 0.001", "LAK": "0.003 0.002 0.001", "HSE06": "0.003 0.002 0.001"}, "isotropic_coupling_MHz": {"r²SCAN": 94.7, "LAK": 77.2, "HSE06": 92.1}, "principal_values_MHz": {"r²SCAN": [92.2, 92.5, 99.5], "LAK": [74.5, 74.9, 82.2], "HSE06": [89.4, 89.7, 97.3]}}], "ESR_pattern's_standard_deviation_mT": {"whole": {"r²SCAN": 170.1, "LAK": 165.3, "HSE06": 178.4}, "without_the_nucleus_that_adds_most": {"r²SCAN": 115.2, "LAK": 111.8, "HSE06": 120.3}}, "run_times": ["r²SCAN single point with spin, and hyperfine couplings, in VASP (174 atoms): 2,320 s on 16 vCPUs (AMD EPYC).", "LAK single point with spin, and hyperfine couplings, in VASP (174 atoms): 2,148 s on 16 vCPUs (Intel Xeon).", "HSE06 single point with spin, and hyperfine couplings, in VASP (174 atoms): 3,235 s on 32 vCPUs (AMD EPYC)."]}